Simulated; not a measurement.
{"material": "amorphous Al₀.₈Dy₀.₂O₁.₅ on Ge", "family": "amorphous insulators on silicon, germanium and other cubic channels", "design": {"channel": "Ge", "host": "Al", "guest": "Dy", "share": 0.2, "nitrogen": 0}, "what": "one periodic stack of amorphous Al₀.₈Dy₀.₂O₁.₅ and Ge(001), with two interfaces", "formula": "Al45Dy11Ge88O100", "method": "A stack is periodic, with two abrupt interfaces on Ge(001), and has no native oxide, interlayer, hydrogen or fixed charge. The insulator has just enough extra anions to take the electrons of the faces' cut bonds. The insulator was melted and quenched between the faces by the learned potential PET-MAD, with every mass set to 25 u, under restraints that keep the channel whole, its back bonds free of anions, the anions apart and the film unpolarised. Then r²SCAN relaxed it for up to about eight steps at one k-point, with the channel's inner planes held, and lined up the two sides by the potentials at their atoms. The insulator's edges are medians over 6 cells of the glass alone, which PET-MAD quenched and r²SCAN relaxed. They are from PBE0 with 1/ε∞ of exact exchange, in one snapshot of PET-MAD's zero-point and 300 K vibrations. The channel's edges are HSE06's at r²SCAN's lattice, with the valence edge raised as spin–orbit coupling raises r²SCAN's. The code is our DFT code, but for the channel's lattice and spin–orbit shift and the glass's ε∞, which are VASP's.", "check_against_measurements": {"summary": "This method failed its check, against internal photoemission from one group on 12 channels and photoemission from seven groups on silicon. Between channels, a change in the insulator's conduction edge over the channel's valence edge was 0.68 eV off (root mean square), where 0.5 was allowed and predicting no change gives 0.70. A change of insulator was 0.69 eV off for electrons, against 0.64, and 0.87 for holes, against 0.92. Without silica, both were about twice as far off as predicting no change. Against internal photoemission, the conduction edges of insulators other than silica lay 0.5 eV too low on silicon, on average, and 0.5 eV too high on germanium. Barriers for holes were 0.7 eV too high on average, and Al₂O₃'s and HfO₂'s on silicon 0.9 to 2.3 eV too high. Nine of the alloy channels weren't compared, SiGe among them. The channel's gap, which the barrier for electrons subtracts, is unchecked, as are the density, the permittivity and the bonds.", "properties": {}}, "known_limit": "Where our DFT code holds a lanthanide's 4f shell in the core, it uses pslibrary's PAW files with an added f projector. That projector was set by agreement with VASP, so a repeat in VASP isn't wholly independent.", "caveats": ["The potential feels no long-range field, and it sets where the ions near the interface end up, and so the interface's dipole. Melting eight pairs again in r²SCAN moved their mean barriers by up to 0.7 eV, and the standard errors leave that out.", "A stack has a gap if r²SCAN gives it over 0.3 eV at its one k-point. The others are averaged in, and the mean is unsound if they are the majority.", "The learned potential treated Dy as Y. DFT has Dy with its 4f shell in the core, so the edges leave out any 4f levels.", "By our own rule, a cell is partly crystallised if its cations' strongest Bragg peak is over half a perfect crystal's. Glassy ones have 0.15 to 0.4 of it, and some lie between.", "The hybrid's gaps of these glasses can miss those of real films by about 2 eV either way. Silica's is 9.9 eV against a measured 8.9 (Afanas'ev and Stesmans, 2000)."], "against_photoemission": "This very pair wasn't compared. In the check's Al₂O₃ on Ge, the insulator's conduction edge over the channel's valence edge is 0.58 eV above one group's measured value, and the barrier for holes is 0.48 eV above what follows from that group's gap of the insulator. This design may miss by another amount.", "this_stack": {"electron_barrier_ev": 2.763, "hole_barrier_ev": 3.442, "r2scan_gap_at_one_k_point_ev": 0.634}, "mean_of_all_stacks": {"electron_barrier_ev": 2.745, "hole_barrier_ev": 3.46, "percent_with_a_gap": 80.0}, "partly_crystallised": false, "strongest_bragg_peak_of_the_cations": 0.216, "mean_atom_of_the_channel_faces": {"bonds_to_insulator_anions": 2.062, "bonds_to_insulator_cations": 0.0, "bonds_along_the_face": 0.0, "share_with_under_four_bonds": 0.0}, "largest_force_left_ev_angstrom": 0.06, "quench_ps": 13.8, "structure_from_learned_potential": {"lattice_angstrom": [[11.361, 0.0, 0.0], [0.0, 11.361, 0.0], [0.0, 0.0, 30.98]], "sites_fractional": [["Ge", 0.9785, 0.9663, 0.4613], ["Ge", 0.2726, 0.2567, 0.4637], ["Ge", 0.0045, 0.4769, 0.4531], ["Ge", 0.2863, 0.7756, 0.4657], ["Ge", 0.5059, 0.9812, 0.4528], ["Ge", 0.7845, 0.2877, 0.4714], ["Ge", 0.475, 0.4754, 0.465], ["Ge", 0.7718, 0.7454, 0.4506], ["Ge", 0.1391, 0.3607, 0.4118], ["Ge", 0.3773, 0.1193, 0.4147], ["Ge", 0.1324, 0.8698, 0.4169], ["Ge", 0.3751, 0.6211, 0.4172], ["Ge", 0.628, 0.3723, 0.4191], ["Ge", 0.8709, 0.1272, 0.4184], ["Ge", 0.6323, 0.8644, 0.4078], ["Ge", 0.8853, 0.6094, 0.4078], ["Ge", 0.0003, 0.2431, 0.3687], ["Ge", 0.2479, 0.0003, 0.3686], ["Ge", 0.0063, 0.7495, 0.3675], ["Ge", 0.2512, 0.501, 0.3682], ["Ge", 0.5027, 0.2486, 0.3698], ["Ge", 0.7543, 0.0032, 0.3675], ["Ge", 0.4969, 0.7423, 0.3673], ["Ge", 0.744, 0.4946, 0.3672], ["Ge", 0.125, 0.125, 0.3209], ["Ge", 0.375, 0.375, 0.3209], ["Ge", 0.125, 0.625, 0.3209], ["Ge", 0.375, 0.875, 0.3209], ["Ge", 0.625, 0.125, 0.3209], ["Ge", 0.875, 0.375, 0.3209], ["Ge", 0.625, 0.625, 0.3209], ["Ge", 0.875, 0.875, 0.3209], ["Ge", 0.0, 0.0, 0.275], ["Ge", 0.25, 0.25, 0.275], ["Ge", 0.0, 0.5, 0.275], ["Ge", 0.25, 0.75, 0.275], ["Ge", 0.5, 0.0, 0.275], ["Ge", 0.75, 0.25, 0.275], ["Ge", 0.5, 0.5, 0.275], ["Ge", 0.75, 0.75, 0.275], ["Ge", 0.125, 0.375, 0.2292], ["Ge", 0.375, 0.125, 0.2292], ["Ge", 0.125, 0.875, 0.2292], ["Ge", 0.375, 0.625, 0.2292], ["Ge", 0.625, 0.375, 0.2292], ["Ge", 0.875, 0.125, 0.2292], ["Ge", 0.625, 0.875, 0.2292], ["Ge", 0.875, 0.625, 0.2292], ["Ge", 0.0, 0.25, 0.1834], ["Ge", 0.25, 0.0, 0.1834], ["Ge", 0.0, 0.75, 0.1834], ["Ge", 0.25, 0.5, 0.1834], ["Ge", 0.5, 0.25, 0.1834], ["Ge", 0.75, 0.0, 0.1834], ["Ge", 0.5, 0.75, 0.1834], ["Ge", 0.75, 0.5, 0.1834], ["Ge", 0.125, 0.125, 0.1375], ["Ge", 0.375, 0.375, 0.1375], ["Ge", 0.125, 0.625, 0.1375], ["Ge", 0.375, 0.875, 0.1375], ["Ge", 0.625, 0.125, 0.1375], ["Ge", 0.875, 0.375, 0.1375], ["Ge", 0.625, 0.625, 0.1375], ["Ge", 0.875, 0.875, 0.1375], ["Ge", 0.9946, 0.0025, 0.0928], ["Ge", 0.2497, 0.2567, 0.0917], ["Ge", 0.9987, 0.4971, 0.0916], ["Ge", 0.2516, 0.7503, 0.0944], ["Ge", 0.4998, 0.0058, 0.0916], ["Ge", 0.7469, 0.2608, 0.0892], ["Ge", 0.4979, 0.5054, 0.0878], ["Ge", 0.7461, 0.7547, 0.0899], ["Ge", 0.129, 0.3791, 0.0442], ["Ge", 0.3831, 0.143, 0.0467], ["Ge", 0.127, 0.8768, 0.0528], ["Ge", 0.3711, 0.6406, 0.0438], ["Ge", 0.6316, 0.395, 0.0389], ["Ge", 0.8782, 0.1324, 0.0461], ["Ge", 0.6175, 0.8823, 0.0435], ["Ge", 0.8807, 0.6306, 0.0483], ["Ge", 0.0412, 0.2159, 0.0008], ["Ge", 0.2509, 0.0074, 0.0125], ["Ge", 0.0258, 0.7381, 0.0067], ["Ge", 0.2282, 0.5316, 0.0004], ["Ge", 0.5213, 0.2476, 0.9952], ["Ge", 0.7292, 0.0319, 0.0021], ["Ge", 0.4525, 0.8045, 0.9983], ["Ge", 0.778, 0.5169, 0.9941], ["Al", 0.8286, 0.7475, 0.6752], ["O", 0.6333, 0.8906, 0.5507], ["Dy", 0.95, 0.1326, 0.5574], ["O", 0.9278, 0.3724, 0.6665], ["O", 0.1592, 0.7447, 0.7753], ["Al", 0.3392, 0.363, 0.9195], ["O", 0.8673, 0.3932, 0.9818], ["O", 0.0718, 0.5741, 0.4892], ["Al", 0.629, 0.6363, 0.7342], ["Al", 0.4138, 0.3289, 0.7652], ["O", 0.3455, 0.8914, 0.5859], ["Al", 0.2566, 0.4251, 0.8281], ["O", 0.7393, 0.7483, 0.7254], ["Al", 0.1371, 0.1392, 0.9194], ["Al", 0.6573, 0.6371, 0.6229], ["O", 0.5063, 0.7068, 0.7131], ["O", 0.3754, 0.3635, 0.4826], ["O", 0.3762, 0.5577, 0.5852], ["Al", 0.057, 0.1046, 0.7599], ["O", 0.3779, 0.1205, 0.5862], ["O", 0.0223, 0.7607, 0.5595], ["O", 0.0188, 0.8748, 0.8361], ["O", 0.7591, 0.8197, 0.806], ["O", 0.1118, 0.5348, 0.5804], ["O", 0.539, 0.523, 0.6419], ["Al", 0.838, 0.2438, 0.646], ["Al", 0.6726, 0.4061, 0.7721], ["O", 0.4748, 0.2626, 0.6569], ["O", 0.4186, 0.8687, 0.4808], ["Al", 0.2528, 0.1949, 0.567], ["O", 0.5802, 0.942, 0.7268], ["O", 0.9246, 0.3607, 0.4807], ["O", 0.8461, 0.4856, 0.7384], ["O", 0.3414, 0.9132, 0.7465], ["Dy", 0.1591, 0.892, 0.5646], ["O", 0.0218, 0.0136, 0.9118], ["O", 0.6386, 0.9486, 0.8926], ["O", 0.847, 0.9003, 0.669], ["Al", 0.0231, 0.0172, 0.853], ["O", 0.2051, 0.1008, 0.7761], ["Al", 0.7052, 0.9093, 0.7609], ["O", 0.7016, 0.3335, 0.6643], ["O", 0.1934, 0.3138, 0.699], ["O", 0.8848, 0.5809, 0.5533], ["O", 0.636, 0.1312, 0.5772], ["O", 0.7768, 0.3627, 0.814], ["O", 0.6725, 0.2569, 0.7509], ["Al", 0.0347, 0.4949, 0.8693], ["Al", 0.9623, 0.5872, 0.7374], ["Al", 0.7793, 0.4481, 0.8599], ["O", 0.2961, 0.4668, 0.9572], ["Dy", 0.6098, 0.1314, 0.7053], ["O", 0.2603, 0.2344, 0.9184], ["Al", 0.7496, 0.9137, 0.8519], ["O", 0.6678, 0.5883, 0.7878], ["Al", 0.2484, 0.4757, 0.5967], ["O", 0.2695, 0.1002, 0.6631], ["Al", 0.6827, 0.0361, 0.5334], ["Al", 0.3291, 0.2397, 0.6846], ["Dy", 0.1756, 0.8456, 0.7084], ["O", 0.2533, 0.4962, 0.776], ["Al", 0.8837, 0.3195, 0.9332], ["O", 0.1188, 0.6322, 0.9804], ["O", 0.3947, 0.4011, 0.7118], ["O", 0.8229, 0.0513, 0.8638], ["O", 0.3436, 0.9124, 0.982], ["Al", 0.5287, 0.8318, 0.8984], ["O", 0.6471, 0.0022, 0.8096], ["O", 0.0427, 0.9974, 0.7182], ["O", 0.2159, 0.2002, 0.5117], ["O", 0.5205, 0.0408, 0.6433], ["O", 0.364, 0.8598, 0.6689], ["Al", 0.9118, 0.9145, 0.9289], ["O", 0.6542, 0.56, 0.5741], ["Dy", 0.3938, 0.6579, 0.6531], ["Al", 0.2623, 0.1565, 0.8277], ["O", 0.133, 0.1012, 0.5861], ["Al", 0.5209, 0.0274, 0.8478], ["O", 0.1581, 0.1031, 0.8631], ["O", 0.9514, 0.8234, 0.9702], ["O", 0.524, 0.4032, 0.7928], ["O", 0.2571, 0.7569, 0.5207], ["O", 0.4336, 0.9127, 0.8682], ["O", 0.9098, 0.42, 0.8908], ["O", 0.6168, 0.1275, 0.9787], ["Al", 0.7942, 0.6701, 0.8044], ["O", 0.799, 0.0272, 0.7429], ["O", 0.7983, 0.0135, 0.9506], ["O", 0.0354, 0.9982, 0.5133], ["O", 0.7768, 0.5847, 0.6597], ["O", 0.9779, 0.2257, 0.739], ["O", 0.6383, 0.4326, 0.8817], ["O", 0.1494, 0.0998, 0.9805], ["Dy", 0.0204, 0.5423, 0.6423], ["Al", 0.5461, 0.3994, 0.6754], ["Al", 0.3723, 0.9902, 0.6304], ["O", 0.3078, 0.2926, 0.8057], ["Al", 0.35, 0.0566, 0.7637], ["O", 0.7575, 0.5993, 0.9472], ["O", 0.2208, 0.5169, 0.652], ["O", 0.834, 0.2681, 0.5903], ["Al", 0.1198, 0.0664, 0.6436], ["O", 0.4029, 0.0891, 0.8159], ["O", 0.073, 0.489, 0.7177], ["Dy", 0.5108, 0.5607, 0.8413], ["O", 0.8239, 0.9918, 0.5661], ["O", 0.0753, 0.6327, 0.8578], ["Al", 0.7504, 0.5381, 0.5307], ["O", 0.7537, 0.2444, 0.9185], ["O", 0.5874, 0.1577, 0.8762], ["O", 0.8655, 0.8549, 0.4784], ["O", 0.5099, 0.7687, 0.9492], ["O", 0.7293, 0.6712, 0.4994], ["Al", 0.7163, 0.0876, 0.9058], ["O", 0.5396, 0.7436, 0.6165], ["O", 0.4092, 0.1818, 0.7342], ["O", 0.5543, 0.3314, 0.5778], ["O", 0.8083, 0.6008, 0.8559], ["O", 0.3642, 0.4448, 0.8705], ["O", 0.9786, 0.1007, 0.8078], ["Al", 0.2844, 0.6523, 0.7719], ["O", 0.2574, 0.3274, 0.5931], ["Al", 0.507, 0.1879, 0.6046], ["O", 0.7779, 0.1771, 0.5154], ["O", 0.6089, 0.7093, 0.8777], ["O", 0.7656, 0.1111, 0.664], ["O", 0.1272, 0.3896, 0.8529], ["Al", 0.0386, 0.3337, 0.708], ["O", 0.63, 0.4807, 0.7181], ["Al", 0.6067, 0.2943, 0.9017], ["O", 0.9721, 0.6844, 0.6904], ["Al", 0.0337, 0.6129, 0.5413], ["O", 0.9771, 0.1327, 0.6514], ["Al", 0.7003, 0.2751, 0.5594], ["Al", 0.75, 0.685, 0.9007], ["O", 0.5928, 0.0607, 0.4883], ["O", 0.4901, 0.3103, 0.9411], ["O", 0.9407, 0.6642, 0.7854], ["Al", 0.2392, 0.4809, 0.7114], ["O", 0.7223, 0.3889, 0.5178], ["O", 0.8258, 0.8214, 0.8939], ["Dy", 0.4651, 0.7838, 0.5509], ["Dy", 0.832, 0.792, 0.5507], ["Al", 0.5132, 0.4842, 0.5711], ["O", 0.2761, 0.6462, 0.7137], ["Dy", 0.6917, 0.9495, 0.6226], ["Al", 0.056, 0.7391, 0.8179], ["O", 0.4048, 0.6676, 0.804], ["O", 0.5074, 0.5394, 0.5149], ["Dy", 0.7984, 0.1626, 0.7979], ["O", 0.7664, 0.7593, 0.6178], ["Al", 0.8935, 0.0306, 0.6931], ["Al", 0.4574, 0.8542, 0.7153], ["O", 0.1321, 0.9116, 0.6388], ["O", 0.0139, 0.238, 0.9433], ["Al", 0.7785, 0.4514, 0.6894]]}, "structure_after_r2scan": {"lattice_angstrom": [[11.361, 0.0, 0.0], [0.0, 11.361, 0.0], [0.0, 0.0, 30.98]], "sites_fractional": [["Ge", 0.9699, 0.9701, 0.4611], ["Ge", 0.272, 0.253, 0.4606], ["Ge", 0.9984, 0.4758, 0.4523], ["Ge", 0.28, 0.7782, 0.4638], ["Ge", 0.501, 0.9794, 0.4507], ["Ge", 0.7763, 0.2865, 0.4699], ["Ge", 0.4693, 0.4772, 0.4626], ["Ge", 0.7668, 0.7462, 0.449], ["Ge", 0.1352, 0.3607, 0.4116], ["Ge", 0.3764, 0.1178, 0.4123], ["Ge", 0.1263, 0.8743, 0.4173], ["Ge", 0.3692, 0.6225, 0.4165], ["Ge", 0.625, 0.3747, 0.4189], ["Ge", 0.8661, 0.1279, 0.4184], ["Ge", 0.6293, 0.8641, 0.4066], ["Ge", 0.8826, 0.6102, 0.4075], ["Ge", 0.9976, 0.2419, 0.3681], ["Ge", 0.2458, 0.9988, 0.3673], ["Ge", 0.0056, 0.7495, 0.3671], ["Ge", 0.2487, 0.4992, 0.3673], ["Ge", 0.5029, 0.2493, 0.3686], ["Ge", 0.7536, 0.0027, 0.3668], ["Ge", 0.4944, 0.7412, 0.3663], ["Ge", 0.7429, 0.4944, 0.3664], ["Ge", 0.125, 0.125, 0.3209], ["Ge", 0.375, 0.375, 0.3209], ["Ge", 0.125, 0.625, 0.3209], ["Ge", 0.375, 0.875, 0.3209], ["Ge", 0.625, 0.125, 0.3209], ["Ge", 0.875, 0.375, 0.3209], ["Ge", 0.625, 0.625, 0.3209], ["Ge", 0.875, 0.875, 0.3209], ["Ge", 0.0, 0.0, 0.275], ["Ge", 0.25, 0.25, 0.275], ["Ge", 0.0, 0.5, 0.275], ["Ge", 0.25, 0.75, 0.275], ["Ge", 0.5, 0.0, 0.275], ["Ge", 0.75, 0.25, 0.275], ["Ge", 0.5, 0.5, 0.275], ["Ge", 0.75, 0.75, 0.275], ["Ge", 0.125, 0.375, 0.2292], ["Ge", 0.375, 0.125, 0.2292], ["Ge", 0.125, 0.875, 0.2292], ["Ge", 0.375, 0.625, 0.2292], ["Ge", 0.625, 0.375, 0.2292], ["Ge", 0.875, 0.125, 0.2292], ["Ge", 0.625, 0.875, 0.2292], ["Ge", 0.875, 0.625, 0.2292], ["Ge", 0.0, 0.25, 0.1834], ["Ge", 0.25, 0.0, 0.1834], ["Ge", 0.0, 0.75, 0.1834], ["Ge", 0.25, 0.5, 0.1834], ["Ge", 0.5, 0.25, 0.1834], ["Ge", 0.75, 0.0, 0.1834], ["Ge", 0.5, 0.75, 0.1834], ["Ge", 0.75, 0.5, 0.1834], ["Ge", 0.125, 0.125, 0.1375], ["Ge", 0.375, 0.375, 0.1375], ["Ge", 0.125, 0.625, 0.1375], ["Ge", 0.375, 0.875, 0.1375], ["Ge", 0.625, 0.125, 0.1375], ["Ge", 0.875, 0.375, 0.1375], ["Ge", 0.625, 0.625, 0.1375], ["Ge", 0.875, 0.875, 0.1375], ["Ge", 0.9937, 0.0021, 0.0922], ["Ge", 0.2483, 0.2567, 0.092], ["Ge", 0.9963, 0.497, 0.092], ["Ge", 0.2501, 0.7504, 0.0929], ["Ge", 0.4989, 0.0064, 0.0917], ["Ge", 0.7482, 0.2601, 0.0884], ["Ge", 0.4969, 0.5054, 0.0878], ["Ge", 0.7456, 0.7541, 0.0902], ["Ge", 0.1239, 0.3765, 0.0447], ["Ge", 0.3777, 0.1402, 0.0464], ["Ge", 0.1221, 0.8753, 0.0502], ["Ge", 0.3673, 0.635, 0.0414], ["Ge", 0.6278, 0.392, 0.0379], ["Ge", 0.8772, 0.1301, 0.0435], ["Ge", 0.6145, 0.8806, 0.0436], ["Ge", 0.8774, 0.628, 0.0476], ["Ge", 0.0411, 0.2157, 0.9978], ["Ge", 0.2485, 0.0061, 0.0102], ["Ge", 0.023, 0.7313, 0.0048], ["Ge", 0.2216, 0.5205, 0.9986], ["Ge", 0.5139, 0.2439, 0.9948], ["Ge", 0.7222, 0.0308, 0.0019], ["Ge", 0.4503, 0.8029, 0.9985], ["Ge", 0.774, 0.5121, 0.9937], ["Al", 0.8132, 0.7507, 0.6738], ["O", 0.6171, 0.893, 0.5495], ["Dy", 0.9325, 0.1319, 0.5615], ["O", 0.9135, 0.3748, 0.6642], ["O", 0.1403, 0.7517, 0.7749], ["Al", 0.3286, 0.3535, 0.9141], ["O", 0.8664, 0.3915, 0.98], ["O", 0.0627, 0.5715, 0.4895], ["Al", 0.6115, 0.6399, 0.7331], ["Al", 0.4002, 0.3264, 0.7652], ["O", 0.3325, 0.8943, 0.5852], ["Al", 0.2411, 0.4307, 0.8261], ["O", 0.7216, 0.7517, 0.7236], ["Al", 0.1203, 0.1287, 0.915], ["Al", 0.6419, 0.639, 0.6221], ["O", 0.4873, 0.71, 0.7133], ["O", 0.3741, 0.3607, 0.4785], ["O", 0.3629, 0.5623, 0.5836], ["Al", 0.0397, 0.1096, 0.7588], ["O", 0.3635, 0.1253, 0.586], ["O", 0.0084, 0.7667, 0.5552], ["O", 0.9836, 0.8774, 0.8337], ["O", 0.7392, 0.8182, 0.8047], ["O", 0.0979, 0.5461, 0.581], ["O", 0.5237, 0.5265, 0.6415], ["Al", 0.8178, 0.2501, 0.6448], ["Al", 0.6543, 0.4081, 0.7709], ["O", 0.4582, 0.2652, 0.6565], ["O", 0.4136, 0.8668, 0.478], ["Al", 0.2404, 0.1969, 0.5642], ["O", 0.562, 0.9425, 0.7267], ["O", 0.916, 0.3592, 0.4781], ["O", 0.8318, 0.4879, 0.7368], ["O", 0.3221, 0.9204, 0.7467], ["Dy", 0.1463, 0.8967, 0.5625], ["O", 0.007, 0.0066, 0.9118], ["O", 0.6282, 0.9475, 0.8914], ["O", 0.8288, 0.9037, 0.6674], ["Al", 0.9877, 0.0207, 0.8509], ["O", 0.1843, 0.1103, 0.7773], ["Al", 0.6889, 0.9083, 0.7591], ["O", 0.6857, 0.3386, 0.663], ["O", 0.1791, 0.3174, 0.6975], ["O", 0.8701, 0.5847, 0.5514], ["O", 0.6198, 0.1345, 0.5757], ["O", 0.7584, 0.363, 0.8124], ["O", 0.6501, 0.2599, 0.7493], ["Al", 0.0175, 0.5014, 0.8678], ["Al", 0.9472, 0.59, 0.7362], ["Al", 0.7638, 0.4452, 0.8589], ["O", 0.2667, 0.4313, 0.9564], ["Dy", 0.5934, 0.1285, 0.7045], ["O", 0.26, 0.2204, 0.8978], ["Al", 0.7388, 0.9098, 0.851], ["O", 0.6504, 0.5903, 0.7865], ["Al", 0.2338, 0.4813, 0.5953], ["O", 0.2535, 0.102, 0.6622], ["Al", 0.6686, 0.0385, 0.5329], ["Al", 0.3141, 0.2393, 0.6856], ["Dy", 0.16, 0.8523, 0.7073], ["O", 0.2321, 0.5019, 0.7746], ["Al", 0.8777, 0.3178, 0.9314], ["O", 0.1157, 0.6246, 0.9785], ["O", 0.3802, 0.402, 0.7124], ["O", 0.8147, 0.0464, 0.8639], ["O", 0.3424, 0.9105, 0.981], ["Al", 0.519, 0.8316, 0.898], ["O", 0.6337, 0.0051, 0.809], ["O", 0.0257, 0.0026, 0.7159], ["O", 0.2184, 0.1908, 0.5079], ["O", 0.5058, 0.0434, 0.6424], ["O", 0.3469, 0.8633, 0.6687], ["Al", 0.9, 0.9052, 0.9284], ["O", 0.6386, 0.5644, 0.5726], ["Dy", 0.3784, 0.6619, 0.6527], ["Al", 0.249, 0.1697, 0.8367], ["O", 0.1224, 0.1025, 0.584], ["Al", 0.5073, 0.028, 0.8474], ["O", 0.1234, 0.1018, 0.8588], ["O", 0.9429, 0.8095, 0.9678], ["O", 0.5076, 0.406, 0.7927], ["O", 0.2489, 0.7633, 0.5187], ["O", 0.4226, 0.9116, 0.8682], ["O", 0.8963, 0.4196, 0.889], ["O", 0.6096, 0.125, 0.9775], ["Al", 0.7773, 0.6691, 0.8036], ["O", 0.7771, 0.03, 0.7403], ["O", 0.7873, 0.0061, 0.9502], ["O", 0.0199, 0.0053, 0.5133], ["O", 0.7621, 0.5879, 0.6584], ["O", 0.9608, 0.2259, 0.7342], ["O", 0.6248, 0.4298, 0.8821], ["O", 0.1558, 0.1063, 0.9754], ["Dy", 0.0059, 0.5456, 0.6423], ["Al", 0.5294, 0.402, 0.6751], ["Al", 0.3574, 0.9932, 0.6298], ["O", 0.2932, 0.2972, 0.8056], ["Al", 0.3258, 0.0622, 0.7671], ["O", 0.7464, 0.5945, 0.9471], ["O", 0.2102, 0.5198, 0.6511], ["O", 0.8161, 0.2731, 0.5891], ["Al", 0.1055, 0.0675, 0.6417], ["O", 0.3842, 0.0933, 0.819], ["O", 0.0576, 0.4923, 0.7155], ["Dy", 0.4953, 0.5626, 0.8399], ["O", 0.8065, 0.9916, 0.5656], ["O", 0.0548, 0.6407, 0.8575], ["Al", 0.7352, 0.5414, 0.5294], ["O", 0.7465, 0.2412, 0.9183], ["O", 0.5806, 0.156, 0.8754], ["O", 0.8569, 0.8579, 0.4765], ["O", 0.5087, 0.7691, 0.9493], ["O", 0.7174, 0.6744, 0.4972], ["Al", 0.7072, 0.0838, 0.9058], ["O", 0.5262, 0.7482, 0.6165], ["O", 0.3923, 0.1814, 0.7349], ["O", 0.5394, 0.3349, 0.5765], ["O", 0.7916, 0.5979, 0.8548], ["O", 0.349, 0.4501, 0.8693], ["O", 0.9504, 0.1025, 0.8039], ["Al", 0.2642, 0.6577, 0.7714], ["O", 0.2355, 0.3344, 0.5865], ["Al", 0.4929, 0.1914, 0.6042], ["O", 0.7652, 0.1791, 0.5147], ["O", 0.5947, 0.7067, 0.8768], ["O", 0.7494, 0.1159, 0.6625], ["O", 0.1113, 0.3977, 0.8513], ["Al", 0.024, 0.337, 0.7059], ["O", 0.6143, 0.4839, 0.7174], ["Al", 0.598, 0.2909, 0.9018], ["O", 0.9567, 0.6887, 0.6895], ["Al", 0.0192, 0.6167, 0.5404], ["O", 0.9601, 0.1307, 0.6454], ["Al", 0.6848, 0.2785, 0.5573], ["Al", 0.7345, 0.6798, 0.9005], ["O", 0.5833, 0.0621, 0.4866], ["O", 0.4765, 0.3018, 0.94], ["O", 0.923, 0.6649, 0.7843], ["Al", 0.2251, 0.4839, 0.7109], ["O", 0.7099, 0.3922, 0.5158], ["O", 0.81, 0.8158, 0.8938], ["Dy", 0.451, 0.7852, 0.5504], ["Dy", 0.8173, 0.7939, 0.5492], ["Al", 0.4984, 0.4875, 0.5693], ["O", 0.2584, 0.6517, 0.7131], ["Dy", 0.6742, 0.9483, 0.6213], ["Al", 0.035, 0.7449, 0.8168], ["O", 0.3846, 0.6679, 0.804], ["O", 0.4946, 0.5409, 0.513], ["Dy", 0.7719, 0.1614, 0.7965], ["O", 0.7524, 0.7607, 0.6161], ["Al", 0.8763, 0.0349, 0.691], ["Al", 0.4373, 0.8579, 0.7159], ["O", 0.1182, 0.9128, 0.6365], ["O", 0.0116, 0.2384, 0.9401], ["Al", 0.762, 0.4557, 0.6884]]}, "definitions": "The barrier for holes is the channel's valence edge less the insulator's, and that for electrons is the insulator's conduction edge less the channel's. By our own rule, the glass's valence edge passes over one filled level for every 20 anions, which in oxides usually puts it 0.2 to 0.7 eV under the highest, and with nitrogen can put it further. Its conduction edge passes over up to as many empty levels that are spread over fewer than ten atoms.", "run_times": ["r²SCAN and HSE06 on the channel's crystal in our DFT code (8 atoms): 44 s on 16 vCPUs (Intel Xeon).", "melt, quench and vibrations of the glass with PET-MAD, 6 runs (115 atoms): 1,027 to 2,901 s each on 4 vCPUs (AMD EPYC, Intel Xeon).", "r²SCAN relaxation of the glass in our DFT code, 6 runs (115 atoms): 144 to 357 s each on 16 vCPUs (AMD EPYC, Intel Xeon).", "levels of the glass in our DFT code, once with HSE06 and twice with dielectric-dependent PBE0, 6 runs (115 atoms): 161 to 325 s each on 16 vCPUs (AMD EPYC, Intel Xeon).", "melt and quench of the insulator on the channel with PET-MAD, 10 runs (244 atoms): 864 to 1,401 s each on 16 vCPUs (AMD EPYC).", "r²SCAN relaxation of the stack in our DFT code, 10 runs (244 atoms): 256 to 697 s each on 16 vCPUs (AMD EPYC, Intel Xeon)."]}